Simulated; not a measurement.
{"formula": "Al8SbAs7", "space_group": "F-43m", "property": "a dopant's or impurity's charge states, levels and formation energy", "of": {"defect": "interstitial N"}, "series": ["Guests between the atoms in Al8SbAs7 (F-43m)", "N between the atoms in different crystals"], "results": {"r²SCAN": {"method": {"name": "r²SCAN supercell at one k-point, searched from several starting structures in PBEsol, corrected for its size, and set against HSE06's band edges, with the energies of the states that are stable or nearly so from a larger supercell of 128 atoms at four k-points", "program": "VASP 6.6.1 for the supercells and the alignment of the band edges, and our DFT code for the host's permittivities, gap in HSE06 and competing phases, with our own scripts for the search, the relaxations and the size correction", "known_error": "As it's run here, against 10 measured levels of interstitials (all in Si or Ge), this method was 0.08 eV off on average, or 7% of the gap (18% at worst), where guessing mid-gap is 27% off. Any that it didn't find in the gap (2) count as at its edge. That passed our mark. The tests of the method as it's run here weren't blind: the calculation, and our rules for which values count, were refined after results on those cases had been seen, though nothing was fitted to them. Formation energies were checked only for 8 interstitial 3d metals in Si, and were 0.43 eV (16%) from measured ones on average, and mostly too low.", "formation_energies": "They are VASP's, all raised by 0.14 eV, which is our DFT code's difference from it on single points at a charge of 0, each with its own elements. That is because VASP's PAW files here are lighter."}, "values": {"host_band_gap_in_HSE06_eV": 1.65, "stable_charges": [1, 0, -3], "further_charges_may_be_stable": true, "transition_levels": [{"charges": "+1/0", "above_valence_band_eV": 0.27, "below_conduction_band_eV": 1.38}, {"charges": "0/-3", "above_valence_band_eV": 1.18, "below_conduction_band_eV": 0.48}], "formation_energy_with_fermi_level_at_valence_band_top_eV": {"+1": 3.73, "0": 4.0, "-1": 5.19, "-2": 6.49, "-3": 7.53}, "formation_energy_with_fermi_level_in_mid_gap_eV": 4.0, "growth_for_these_energies": {"favours_the_defect": "most", "chemical_potentials_from_elements_at_0_K_eV": {"N": -2.71}, "in_equilibrium_with": ["the phases into which the crystal would decompose, in its place", "elemental Sb", "solid AlSb from the Materials Project", "solid AlN from the Materials Project"]}, "unpaired_electrons": {"+1": 0, "0": 1, "-3": 0}}, "bader_charges": {"method": "Bader's partition of r²SCAN's density in our DFT code, on VASP's structures and spins, in units of e. They are usually much smaller than formal charges.", "by_the_cell's_charge": {"+1": {"guest": -2.01, "nearest_neighbours": [{"element": "Al", "count": 2, "mean_charge": 2.21, "in_the_perfect_crystal": 2.07}, {"element": "As", "count": 1, "mean_charge": -0.33, "in_the_perfect_crystal": -2.09}]}, "0": {"guest": -2.01, "nearest_neighbours": [{"element": "Al", "count": 2, "mean_charge": 2.22, "in_the_perfect_crystal": 2.07}, {"element": "As", "count": 1, "mean_charge": -0.48, "in_the_perfect_crystal": -2.09}]}, "−3": {"guest": -2.47, "nearest_neighbours": [{"element": "Al", "count": 4, "mean_charge": 2.19, "in_the_perfect_crystal": 2.07}]}}}, "second_code": {"method": "Our DFT code repeated the stable states in r²SCAN as single points on VASP's structures and spins, with its own PAW files and its own energies of the elements. It then searched each for a lower electronic state, with the spin free and the atoms held. The structures, the band edges, any change in a larger supercell and any hydrogen-like estimate are taken from the first calculation, so those aren't checked.", "levels_above_valence_band": {"(+1/0)": {"VASP_eV": 0.27, "dft_eV": 0.28, "difference_as_percent_of_the_gap": 0.2}, "(0/−3)": {"VASP_eV": 1.18, "dft_eV": 1.19, "difference_as_percent_of_the_gap": 0.7}}, "formation_energy_from_the_elements_in_mid_gap": {"VASP_eV": 1.15, "dft_eV": 1.29, "difference_as_percent": 12.1}, "search_by_charge": {"+1": "It found no state more than 0.05 eV lower.", "0": "It found no state more than 0.05 eV lower.", "−3": "It found no state more than 0.05 eV lower."}}, "g0w0": {"method": "Our DFT code ran G₀W₀ from r²SCAN, without spin–orbit coupling, on the host's own cell, with a k-mesh of 2×2×2, and on the defect's closed shells, with the supercell's 64 sites and one k-point. A closed shell's quasiparticle gives the level with the atoms held, and our own code corrects that for the cell's size, taking its charge as a point. VASP's energy of the relaxation that follows is added where an electron leaves, and subtracted where one arrives. A level that takes several electrons at once is the mean of its steps. These levels weren't converged in the cell's size or checked against measurements, and a d or f level can depend strongly on the functional from which G₀W₀ starts.", "host's_gap_eV": 1.96, "levels": {"(+1/0)": {"r²SCAN's_level_as_percent_of_HSE06's_gap": 17, "G₀W₀'s_level_above_its_valence_band_eV": 0.41, "as_percent_of_its_gap": 21, "steps": [{"from_charge": 1, "to_charge": 0, "G₀W₀'s_level_with_the_atoms_held_eV": 0.91, "r²SCAN's_relaxation_energy_eV": 0.46, "further_fall_to_the_orientation_as_found_eV": 0.08, "note": "That relaxation is to the final state as relaxed again from its copy nearest the initial structure. The further fall is probably an artefact of this supercell and its k-point. It enters the level as a relaxation does, since the larger supercell's change counts from the orientation as found.", "change_in_a_larger_supercell_eV": 0.04}]}}}}, "HSE06": {"method": {"name": "HSE06 supercell at one k-point, with the atoms relaxed from where r²SCAN left them after a search in PBEsol, and corrected for its size, with r²SCAN's changes of energy in a larger supercell of 128 atoms at four k-points", "program": "Our DFT code, after the semilocal runs in VASP 6.6.1, with our own scripts for the search, the relaxations and the size correction", "known_error": "As it's run here, against 9 measured levels of interstitials (all in Si or Ge), this method was 0.13 eV off on average, or 12% of the gap (28% at worst), where guessing mid-gap is 26% off. Any that it didn't find in the gap (2) count as at its edge. That missed our pass mark, since it lacked over a fifth of the levels. It gave no value for 1 more. The tests of the method as it's run here weren't blind: the calculation, and our rules for which values count, were refined after results on those cases had been seen, though nothing was fitted to them."}, "values": {"host_band_gap_eV": 1.66, "stable_charges": [1, 0, -1, -3], "further_charges_may_be_stable": true, "transition_levels": [{"charges": "+1/0", "above_valence_band_eV": 0.23, "below_conduction_band_eV": 1.44}, {"charges": "0/-1", "above_valence_band_eV": 1.17, "below_conduction_band_eV": 0.49}, {"charges": "-1/-3", "above_valence_band_eV": 1.2, "below_conduction_band_eV": 0.46}]}}, "DD-RSH-CAM": {"method": {"name": "DD-RSH-CAM supercell at one k-point, with the atoms relaxed from where r²SCAN left them after a search in PBEsol, and corrected for its size, with r²SCAN's changes of energy in a larger supercell of 128 atoms at four k-points", "program": "Our DFT code, after the semilocal runs in VASP 6.6.1, with our own scripts for the search, the relaxations and the size correction", "known_error": "As it's run here, against 9 measured levels of interstitials (all in Si or Ge), this method was 0.23 eV off on average, or 20% of the gap (54% at worst), and mostly too high, where guessing mid-gap is 26% off. Any that it didn't find in the gap (2) count as at its edge. That missed our pass mark, since it lacked over a fifth of the levels. It gave no value for 1 more. The tests of the method as it's run here weren't blind: the calculation, and our rules for which values count, were refined after results on those cases had been seen, though nothing was fitted to them."}, "values": {"host_band_gap_eV": 1.78, "stable_charges": [1, 0, -1, -2, -3], "transition_levels": [{"charges": "+1/0", "above_valence_band_eV": 0.32, "below_conduction_band_eV": 1.47}, {"charges": "0/-1", "above_valence_band_eV": 1.24, "below_conduction_band_eV": 0.54}, {"charges": "-1/-2", "above_valence_band_eV": 1.24, "below_conduction_band_eV": 0.54}, {"charges": "-2/-3", "above_valence_band_eV": 1.28, "below_conduction_band_eV": 0.5}], "capture_of_a_carrier": {"check_of_the_relaxation_energy": {"method": "r²SCAN in VASP, on its own structures, corrected for each cell's size", "in_the_first_supercell_at_one_k_point_eV": 0.35, "in_128_atoms_with_four_k_points_eV": 0.37}, "charge_before": -1, "captures": "hole", "zero_phonon_line_eV": 1.24, "relaxation_energy_eV": 0.4, "mean_phonon_energy_meV": 38, "huang_rhys_factor": 10.5, "classical_barrier_to_nonradiative_capture_eV": 0.44, "emission_peak_if_radiative_eV": 0.84, "emission_width_at_300_K_eV": 0.37}}}}, "formation_energy_from_the_elements_in_mid_gap": {"about": "The guest comes from its element at 0 K, and any atom that it replaces returns to its own, so no compound limits their chemical potentials. The Fermi level is in the middle of HSE06's gap, and each method has its own lowest charge there. The elements have r²SCAN's structures and magnetic orders in each method, but for weak moments and moves worth under 0.05 eV, and any change that r²SCAN found in a larger supercell is added in each. Unless it's noted otherwise, the r²SCAN and rev-vdW-DF2 values are VASP's, shifted by our DFT code's difference from it on single points in r²SCAN. The HSE06 value comes from the same code and supercells as its levels, with no dispersion forces. The rev-vdW-DF2 value comes from single points in VASP on r²SCAN's structures and spins, at each charge within 0.5 eV of the lowest in r²SCAN. HSE06's and rev-vdW-DF2's formation energies haven't been checked against measurements.", "r²SCAN": {"program": "VASP, shifted towards our DFT code", "charge": 0, "energy_eV": 1.29}, "HSE06": {"program": "our DFT code", "charge": 0, "energy_eV": 1.5, "by_charge_with_fermi_level_at_valence_band_top_eV": {"+1": 1.27, "0": 1.5, "−1": 2.67, "−3": 5.08}}, "rev-vdW-DF2": {"program": "VASP, shifted towards our DFT code", "charge": 0, "energy_eV": 1.25}, "agreement": {"on_the_sign": "they agree", "spread_eV": 0.25, "spread_as_percent_of_the_mean_size": 19}}, "explaining_quantities": {"about": "These are for the first supercell, and the charges that came out stable, except those whose energy is only an estimate. Each functional relaxes from the last one's structure, and stops once it's predicted to gain under 8 meV more (16 in r²SCAN, after its first step), so distances may be a few hundredths of an Å off its own minimum, or still the last one's. One k-point can split bonds that should be equal, by as much as 6% for a soft centre in a narrow gap, and so a splitting of that size doesn't show a real distortion. A guest's move off its site may be false too. Orbitals are Kohn–Sham ones at the supercell's one k-point, which misses the band edges, and count from that functional's own valence-band top with no correction for the cell's charge, so they aren't transition levels. The nearest atoms needn't all be bonded.", "host_band_edges_on_r²SCAN's_structure_with_the_mean_potentials_aligned": {"r²SCAN": {"valence_band_top_eV": 0.0, "conduction_band_bottom_eV": 1.37}, "HSE06": {"valence_band_top_eV": -0.25, "conduction_band_bottom_eV": 1.4}}, "host_static_permittivity_in_r²SCAN_principal_values": [10.5, 10.5, 10.5], "r²SCAN": {"moments_and_shares": "within VASP's atomic spheres", "by_charge": {"+1": {"nearest_atoms_Å": {"Al": [1.82, 1.83], "As": [1.82, 3.39]}, "largest_move_of_a_host_atom_Å": 0.84, "the_cell's_moment_μB": 0, "highest_filled_orbital": {"eV": -0.13, "percent_on_the_guest": 8}, "lowest_empty_orbital": {"eV": 0.57, "percent_on_the_guest": 6}}, "0": {"nearest_atoms_Å": {"Al": [1.81, 1.82], "As": [1.84, 3.35]}, "largest_move_of_a_host_atom_Å": 0.7, "the_cell's_moment_μB": 1, "moment_on_the_guest_μB": 0.04, "highest_filled_orbital": {"eV": 0.08, "percent_on_the_guest": 5}, "lowest_empty_orbital": {"eV": 0.96, "percent_on_the_guest": 8}}, "-3": {"nearest_atoms_Å": {"Al": [1.89, 1.9, 1.9, 1.9]}, "largest_move_of_a_host_atom_Å": 0.51, "the_cell's_moment_μB": 0, "highest_filled_orbital": {"eV": 0.38, "percent_on_the_guest": 3}, "lowest_empty_orbital": {"eV": 2.07, "percent_on_the_guest": 0}}}}, "HSE06": {"moments_and_shares": "Hirshfeld's and Voronoi's, in our DFT code", "by_charge": {"+1": {"nearest_atoms_Å": {"As": [1.81, 3.4], "Al": [1.82, 1.83]}, "largest_move_of_a_host_atom_Å": 0.84, "the_cell's_moment_μB": 0, "highest_filled_orbital": {"eV": -0.15, "percent_on_the_guest": 3}, "lowest_empty_orbital": {"eV": 0.99, "percent_on_the_guest": 4}}, "0": {"nearest_atoms_Å": {"As": [1.81, 3.41], "Al": [1.81, 1.82]}, "largest_move_of_a_host_atom_Å": 0.69, "the_cell's_moment_μB": 1, "moment_on_the_guest_μB": 0.07, "highest_filled_orbital": {"eV": 0.03, "percent_on_the_guest": 4}, "lowest_empty_orbital": {"eV": 1.47, "percent_on_the_guest": 6}}, "-1": {"nearest_atoms_Å": {"Al": [1.78, 1.82], "As": [1.89, 3.3]}, "largest_move_of_a_host_atom_Å": 0.75, "the_cell's_moment_μB": 0, "highest_filled_orbital": {"eV": 0.53, "percent_on_the_guest": 5}, "lowest_empty_orbital": {"eV": 2.29, "percent_on_the_guest": 1}}, "-3": {"nearest_atoms_Å": {"Al": [1.9, 1.9, 1.9, 1.9]}, "largest_move_of_a_host_atom_Å": 0.51, "the_cell's_moment_μB": 0, "highest_filled_orbital": {"eV": 0.33, "percent_on_the_guest": 2}, "lowest_empty_orbital": {"eV": 2.35, "percent_on_the_guest": 0}}}}, "DD-RSH-CAM": {"moments_and_shares": "Hirshfeld's and Voronoi's, in our DFT code", "by_charge": {"+1": {"nearest_atoms_Å": {"As": [1.8, 3.4], "Al": [1.81, 1.82]}, "largest_move_of_a_host_atom_Å": 0.82, "the_cell's_moment_μB": 0, "highest_filled_orbital": {"eV": -0.16, "percent_on_the_guest": 2}, "lowest_empty_orbital": {"eV": 1.16, "percent_on_the_guest": 4}}, "0": {"nearest_atoms_Å": {"Al": [1.8, 1.81], "As": [1.8, 3.39]}, "largest_move_of_a_host_atom_Å": 0.67, "the_cell's_moment_μB": 1, "moment_on_the_guest_μB": 0.07, "highest_filled_orbital": {"eV": 0.04, "percent_on_the_guest": 3}, "lowest_empty_orbital": {"eV": 1.58, "percent_on_the_guest": 5}}, "-1": {"nearest_atoms_Å": {"Al": [1.78, 1.81], "As": [1.87, 3.3]}, "largest_move_of_a_host_atom_Å": 0.73, "the_cell's_moment_μB": 0, "highest_filled_orbital": {"eV": 0.54, "percent_on_the_guest": 5}, "lowest_empty_orbital": {"eV": 2.41, "percent_on_the_guest": 1}}, "-2": {"nearest_atoms_Å": {"Al": [1.86, 1.88, 1.88, 1.89]}, "largest_move_of_a_host_atom_Å": 0.53, "the_cell's_moment_μB": 1, "moment_on_the_guest_μB": 0.01, "highest_filled_orbital": {"eV": 0.37, "percent_on_the_guest": 2}, "lowest_empty_orbital": {"eV": 0.91, "percent_on_the_guest": 1}}, "-3": {"nearest_atoms_Å": {"Al": [1.89, 1.89, 1.89, 1.89]}, "largest_move_of_a_host_atom_Å": 0.52, "the_cell's_moment_μB": 0, "highest_filled_orbital": {"eV": 0.35, "percent_on_the_guest": 2}, "lowest_empty_orbital": {"eV": 2.47, "percent_on_the_guest": 0}}}}}, "structure": {"host": {"relaxed_in": "r²SCAN", "relaxed_by": "our DFT code", "cell": {"a": 11.485}, "sites": [["Al", "16e", 0.13, 0.13, 0.13], ["Al", "16e", 0.6246, 0.6246, 0.6246], ["Sb", "4a", 0, 0, 0], ["As", "4b", 0.5, 0.5, 0.5], ["As", "24g", 0.5005, 0.25, 0.25]], "starting_structure": "an ordered model of a disordered alloy, made by putting other elements into a structure from the Materials Project or the Crystallography Open Database and relaxing it with the learned potential PET-OMat"}, "defect_in_r²SCAN": {"supercell_vectors_Å": [[0.0, 11.485, 0.0], [-11.485, 0.0, 0.0], [0.0, 0.0, 11.485]], "the_16_nearest_atoms_from_the_guest_by_charge_Å": {"+1": [["Al", -0.54, 1.21, -1.24], ["As", 1.7, -0.48, 0.44], ["Al", -0.83, -1.17, 1.14], ["As", -1.79, 2.88, 0.02], ["As", -1.78, -0.06, -2.91], ["As", -1.86, 0.01, 2.98], ["As", -1.85, -3.01, -0.04], ["Al", 2.77, 1.44, 1.65], ["Al", 2.77, -1.69, -1.48], ["Al", -3.17, 1.41, 1.41], ["Al", -3.17, -1.45, -1.44], ["Sb", 1.21, -2.58, 2.55], ["Sb", 1.04, 2.73, -2.76], ["As", 1.13, 2.81, 2.87], ["As", 1.13, -2.91, -2.85], ["Al", -0.28, 4.25, 1.42]], "0": [["Al", -1.14, 0.54, -1.3], ["Al", 1.28, 0.63, 1.14], ["As", 0.29, -1.81, 0.11], ["As", -2.83, 1.79, -0.05], ["As", 0.06, 1.82, 2.87], ["As", 0.13, 1.76, -2.99], ["As", 3.02, 1.78, -0.11], ["Al", -1.44, -2.82, 1.51], ["Al", 1.69, -2.8, -1.63], ["Al", -1.34, 3.15, 1.34], ["Al", 1.52, 3.14, -1.51], ["Sb", 2.78, -1.09, 2.61], ["Sb", -2.62, -1.1, -2.79], ["As", -2.75, -1.17, 2.79], ["As", 2.98, -1.16, -2.95], ["Al", -4.2, 0.27, 1.35]], "-3": [["Al", 1.11, -1.09, 1.09], ["Al", 1.1, 1.09, -1.1], ["Al", -1.09, -1.09, -1.11], ["Al", -1.09, 1.11, 1.09], ["As", -3.04, 0.02, -0.02], ["As", 0.02, -3.04, -0.02], ["As", 0.02, 0.02, 3.04], ["As", 0.01, 3.06, -0.01], ["As", 3.07, 0.0, -0.01], ["As", 0.01, 0.0, -3.07], ["Sb", 2.74, 2.74, -2.74], ["Sb", -2.73, 2.77, 2.73], ["Sb", 2.78, -2.74, 2.73], ["Sb", -2.73, -2.74, -2.77], ["Al", -4.33, -1.42, 1.43], ["Al", -1.43, -1.43, 4.33]]}}}, "notes": {"on all the methods": ["Charges from +1 to −3 were calculated, in a supercell of 64 atoms whose images lie 11.5 Å apart. There, at one mean-value k-point, away from Γ, VASP relaxed 182 defect structures with PBEsol, and then, with r²SCAN, the best at each charge that the defect held. A relaxation stops, often at its first step in the second functional, once it is predicted to gain under 4 meV more in the first or 8 meV in the second (16 after its first step), and that gain is counted. One that runs out of steps may have up to 50 meV left. The size correction (after Kumagai and Oba) uses a static permittivity of 10.5. Of the structures in PBEsol, 120 began from random places, at charges of +1, 0, −1, −2 and −3, and 43 of these came to no usable end. An earlier best structure at each such charge was also relaxed further in PBEsol, towards a tolerance of 0.2 meV. Where PBEsol left other forms near the best there, the lowest few were relaxed in r²SCAN too. Last, five in PBEsol began from the best structure of a nearby charge. That stage found no clearly lower state that is counted. Since the first supercell's size can decide between close structures, one more of them, at a charge of −1, was relaxed in r²SCAN in a larger one too. No clearly lower state came of that.", "Only its likeliest places and some random ones were calculated, so a lower one may have been missed.", "A guest that takes a host atom's site, and leaves that atom between the others, can count as this defect too, but the search often misses such forms. The values aren't compared with those of the two as separate defects, which may cost less.", "Only the nearest neighbours are listed, so longer bonds may be left out.", "Every value leaves out spin–orbit coupling, which in r²SCAN narrows the host's gap by 0.13 eV (9%).", "The host was relaxed with its symmetry kept. On a coarser k-mesh that both codes took, VASP's gap with the supercell's PAW files differs from our DFT code's in HSE06 by +0.020 eV (+1.2%), and in DD-RSH-CAM by +0.085 eV (+4.8%). The conduction-band bottom is set by our DFT code's gap, so depths below it from VASP's cells would change by as much against VASP's own.", "DD-RSH-CAM's share of exact exchange comes from the electronic permittivity in r²SCAN, and wasn't made self-consistent. Fitted to the screening in the random-phase approximation on r²SCAN's bands, its inverse range is 1.18 Å⁻¹.", "The search can still miss a lower structure. In 91 settled defects of a random sample, twelve further random starting structures at each charge that they held lowered the least energy at some Fermi level by over 0.1 eV in 11, in r²SCAN's first supercell. The median of those falls was 0.4 eV (17% of the gap), and the largest 1.9 eV. Counting unstable charges too, 27 of 424 states fell by over 0.1 eV. This record's search had one more round than was tested there, and how often that still misses a structure wasn't measured.", "To scale any error here, 0.1 eV is 6% of this crystal's gap in HSE06. The tests and other runs of ours that the methods' notes cite mostly used earlier builds of the programs."], "on r²SCAN": ["Aligned by the mean electrostatic potential, HSE06's valence-band top lies 0.25 eV below r²SCAN's, and its conduction-band bottom 0.03 eV above r²SCAN's, whose gap is 1.37 eV with the supercell's settings. Unless it is said below, a deep level stays put while those edges move, so its depth changes by that edge's shift.", "With r²SCAN, VASP also relaxed the states that are stable or nearly so in a larger supercell, of 128 atoms whose images lie 16.2 Å apart, and corrected them likewise. That changed their energies by −0.03 eV at +1, +0.01 eV at 0, +0.05 eV at −1, 0.00 eV at −2 and +0.08 eV at −3. In that cell they and the perfect crystal were last relaxed with four k-points in place of one, which by itself changed their energies by up to 0.03 eV, except that a state with a trapped or a widely spread carrier kept one, and takes that change from a state without it. The results include those changes, while the structures and the relaxation that follows a capture are the first cell's. Any other charge takes the change of the nearest one that was repeated. Counting from the valence-band top, the first cell alone gave (+1/0) at 0.23 eV; (0/−3) at 1.15 eV.", "The level (0/−3) takes more than one electron at once (negative U), and there the charge −1 lies 0.01 eV higher and −2 lies 0.13 eV higher.", "At a charge of −3, it has 4 Al at 1.90 Å. At a charge of 0, with one unpaired electron and 59% of the atoms' spin on one As, it has 2 Al at 1.82 Å and 1 As at 1.84 Å. At a charge of +1, it has 2 Al at 1.82 Å and 1 As at 1.82 Å, and one As atom has moved 0.8 Å away from it, and one As and one Sb have formed a bond of 3.02 Å.", "These energies put the crystal 20 meV per atom above its competing phases of other formulas, which is within the functional's error, so it is taken as level with them, which narrows the chemical potentials' range or fixes them. From its element at 0 K, whatever else that would form, it costs 2.71 eV less.", "The following capture's numbers are only for information, and aren't settled, since a carrier has a wide orbital, which so small a cell confines. At a charge of −3 the defect can capture a hole from the valence-band top, which frees 1.04 eV. The atoms then move, by 0.7 amu^½ Å in mass-weighted distance. Any error in HSE06's gap passes into these energies. This capture is at the level (−2/−3), 1.04 eV above the valence-band top and 0.61 eV below the conduction-band bottom. That isn't among the levels above, since the state at a charge of −2 misses being stable by 0.13 eV where it comes nearest. In that state, with one unpaired electron and 62% of the atoms' spin on three Sb and two As, it has 4 Al at 1.89 Å.", "N₂ is taken as no richer than at 1000 K and 1 bar, and all else is at 0 K.", "The chemical potentials rest on energies at 0 K in r²SCAN, by our DFT code, of the elements, the host and any competing phases, each relaxed within its symmetry and searched for lower magnetic states in small cells. Those phases were picked from lists of known and predicted crystals by earlier calculations and learned potentials' estimates, so one may have been missed. Unmeasured cells that seem to be only the host with a little of the guest weren't counted."], "on HSE06": ["Our DFT code then relaxed the perfect cell and five of the defect's structures in HSE06, on the same lattice. The perfect cell's atoms moved by up to 0.01 Å, which gained 0.00 eV, and the defect's structures were given the same moves beforehand. The valence-band top and the gap of 1.66 eV are HSE06's by our DFT code for the crystal's own cell, whose atoms were relaxed likewise, but on a k-mesh and with its symmetry kept. That widened the gap by 0.01 eV.", "At each structure's end our DFT code searched for a lower electronic state, with the net spin free. The atoms were held in that search, so it can miss a state that is lower only once they have moved. For the states that count it found none more than 0.03 eV lower.", "With r²SCAN, VASP also relaxed the states that are stable or nearly so in a larger supercell, of 128 atoms whose images lie 16.2 Å apart, and corrected them likewise. That changed their energies by −0.03 eV at +1, +0.01 eV at 0, +0.05 eV at −1, 0.00 eV at −2 and +0.08 eV at −3. In that cell they and the perfect crystal were last relaxed with four k-points in place of one, which by itself changed their energies by up to 0.03 eV, except that a state with a trapped or a widely spread carrier kept one, and takes that change from a state without it. HSE06 wasn't run in that cell, and its energies at those charges are given the same changes. Any other charge takes the change of the nearest one that was repeated.", "It takes more than one electron at once, but there the charge −2 lies 0.02 eV higher, so near that a negative U isn't shown.", "Counting from the valence-band top, the study from r²SCAN's energies, in HSE06's gap of 1.65 eV on r²SCAN's structure, has (+1/0) at 0.27 eV; (0/−3) at 1.18 eV.", "At a charge of −3, it has 4 Al at 1.90 Å. At a charge of −1, it has 2 Al at 1.78 to 1.82 Å and 1 As at 1.89 Å, and one As atom has moved 0.8 Å away from it. At a charge of 0, with one unpaired electron and 56% of the atoms' spin on one As, it has 2 Al at 1.82 Å and 1 As at 1.81 Å. At a charge of +1, it has 1 As at 1.81 Å and 2 Al at 1.83 Å, and one As atom has moved 0.8 Å away from it, and one As and one Sb have formed a bond of 2.99 Å.", "The defect's own relaxation in HSE06 gained 0.01 eV at +1, 0.04 eV at 0, 0.01 eV at −1, 0.05 eV at −2 and 0.01 eV at −3.", "The atoms then move, by 4.1 amu^½ Å in mass-weighted distance, and give 0.42 eV to phonons, so the emission peaks at 0.75 eV. Of that relaxation, 0.03 eV is the correction for the cell's size, mostly for the ions' polarisation beyond it. The motion and its forces are only those within the cell. By the forces that set off that motion, the phonons' mean energy is 38 meV, and so the Huang–Rhys factor is 11. That makes the band 0.30 eV wide at half its height in the cold, and 0.38 eV at 300 K. The two states' parabolas cross 0.33 eV up, which is the classical barrier to capture without light. Any error in HSE06's gap passes into these energies. Stiff modes rule the phonons' mean energy, so the Huang–Rhys factor is a lower bound. This hybrid's light, as it's calculated here, wasn't checked against measurement.", "The search can miss holes that are trapped on separate anions, and the hybrid was given a further start for them only where its notes say so, on one choice of atoms. So a state with several holes may lie lower than any here, by some tenths of an eV or more, which would move or add levels on the valence band's side."], "on DD-RSH-CAM": ["Our DFT code then relaxed the perfect cell and five of the defect's structures in DD-RSH-CAM, on the same lattice. The perfect cell's atoms moved by up to 0.01 Å, which gained 0.00 eV, and the defect's structures were given the same moves beforehand. The valence-band top and the gap of 1.78 eV are DD-RSH-CAM's by our DFT code for the crystal's own cell, whose atoms were relaxed likewise, but on a k-mesh and with its symmetry kept. That hardly changed the gap. DD-RSH-CAM's share of exact exchange falls from 100% at short range to 12% at long range, which is the inverse of the crystal's electronic permittivity, and is half way between at 0.4 Å.", "At each structure's end our DFT code searched for a lower electronic state, with the net spin free. The atoms were held in that search, so it can miss a state that is lower only once they have moved. For the states that count it found none more than 0.03 eV lower.", "With r²SCAN, VASP also relaxed the states that are stable or nearly so in a larger supercell, of 128 atoms whose images lie 16.2 Å apart, and corrected them likewise. That changed their energies by −0.03 eV at +1, +0.01 eV at 0, +0.05 eV at −1, 0.00 eV at −2 and +0.08 eV at −3. In that cell they and the perfect crystal were last relaxed with four k-points in place of one, which by itself changed their energies by up to 0.03 eV, except that a state with a trapped or a widely spread carrier kept one, and takes that change from a state without it. DD-RSH-CAM wasn't run in that cell, and its energies at those charges are given the same changes. Any other charge takes the change of the nearest one that was repeated.", "As the Fermi level rises through the gap, the defect's charge goes from +1 to 0, then −1, then −2, then −3. (+1/0) lies 0.32 eV above the valence-band top and 1.47 eV below the conduction-band bottom. (0/−1) lies 1.24 eV above the valence-band top and 0.54 eV below the conduction-band bottom. (−1/−2) lies 1.24 eV above the valence-band top and 0.54 eV below the conduction-band bottom. (−2/−3) lies 1.28 eV above the valence-band top and 0.50 eV below the conduction-band bottom.", "Counting from the valence-band top, the study from r²SCAN's energies, in HSE06's gap of 1.7 eV, has (+1/0) at 0.27 eV; (0/−3) at 1.18 eV. That puts (+1/0) 1.38 eV and (0/−3) 0.48 eV below HSE06's conduction-band bottom.", "At a charge of −3, it has 4 Al at 1.89 Å. At a charge of −2, with one unpaired electron, it has 4 Al at 1.86 to 1.89 Å. At a charge of −1, it has 2 Al at 1.78 to 1.81 Å and 1 As at 1.87 Å, and one As atom has moved 0.7 Å away from it. At a charge of 0, with one unpaired electron and 55% of the atoms' spin on one As, it has 2 Al at 1.80 Å and 1 As at 1.80 Å. At a charge of +1, it has 1 As at 1.80 Å and 2 Al at 1.82 Å, and one As atom has moved 0.8 Å away from it, and one As and one Sb have formed a bond of 2.98 Å.", "The defect's own relaxation in DD-RSH-CAM gained 0.04 eV at +1, 0.06 eV at 0, 0.04 eV at −1, 0.07 eV at −2 and 0.04 eV at −3.", "At a charge of −1 the defect can capture a hole from the valence-band top, which frees 1.24 eV. The atoms then move, by 3.7 amu^½ Å in mass-weighted distance, and give 0.40 eV to phonons, so the emission peaks at 0.84 eV. Of that relaxation, 0.03 eV is the correction for the cell's size, mostly for the ions' polarisation beyond it. The motion and its forces are only those within the cell. By the forces that set off that motion, the phonons' mean energy is 38 meV, and so the Huang–Rhys factor is 10. That makes the band 0.29 eV wide at half its height in the cold, and 0.37 eV at 300 K. The two states' parabolas cross 0.44 eV up, which is the classical barrier to capture without light. Any error in DD-RSH-CAM's gap passes into these energies. Stiff modes rule the phonons' mean energy, so the Huang–Rhys factor is a lower bound. This hybrid's light, as it's calculated here, wasn't checked against measurement.", "The charges −1 and −2 are stable by 0.02 eV at most, which is within this method's error, so they may not all be stable.", "The search can miss holes that are trapped on separate anions, and the hybrid was given a further start for them only where its notes say so, on one choice of atoms. So a state with several holes may lie lower than any here, by some tenths of an eV or more, which would move or add levels on the valence band's side."]}, "run_times": ["HSE06 single point, with a search for lower states, in our DFT code, 2 runs (64 to 65 atoms): 517 to 852 s each on 8 vCPUs (AMD EPYC, Intel Xeon).", "HSE06 relaxation, with a search for lower states, in our DFT code, 6 runs (64 to 65 atoms): 542 to 913 s each on 8 vCPUs (AMD EPYC, Intel Xeon).", "HSE06 band edges of the host in our DFT code, 2 runs (16 atoms): 26 to 27 s each on 16 vCPUs (AMD EPYC).", "HSE06 relaxation of the host's own cell in our DFT code (16 atoms): 30 s on 8 vCPUs (AMD EPYC).", "DD-RSH-CAM single point, with a search for lower states, in our DFT code, 2 runs (64 to 65 atoms): 1,048 to 2,237 s each on 8 vCPUs (Intel Xeon).", "DD-RSH-CAM relaxation, with a search for lower states, in our DFT code, 6 runs (64 to 65 atoms): 905 to 4,605 s each on 8 vCPUs (Intel Xeon).", "DD-RSH-CAM band edges of the host in our DFT code (16 atoms): 99 s on 16 vCPUs (Intel Xeon).", "DD-RSH-CAM relaxation of the host's own cell in our DFT code (16 atoms): 45 s on 8 vCPUs (AMD EPYC).", "HSE06 single point of a reference in our DFT code (2 atoms): 8 s on 8 vCPUs (AMD EPYC).", "r²SCAN single point, with a search for lower states, in our DFT code, 4 runs (64 to 65 atoms): 66 to 295 s each on 8 vCPUs (Intel Xeon).", "r²SCAN single point of a reference in our DFT code (2 atoms): 3 s on 8 vCPUs (AMD EPYC).", "G₀W₀ of the host in our DFT code (16 atoms): 30 s on 16 vCPUs (Intel Xeon).", "G₀W₀ of a doped supercell in our DFT code (65 atoms): 150 s on 16 vCPUs (Intel Xeon)."]}